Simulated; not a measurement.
{"formula": "TlCuMnCl6", "space_group": "C2", "property": "relaxed structure and formation energy", "method": {"name": "r²SCAN+U+rVV10 (U = 3 eV on Cu and 1.7 eV on Mn)", "program": "our DFT code", "known_error": "On oxides, oxysalts and halides of mono- and divalent Cu in our tests, each left out of the fit of its elements' energies, it missed measured formation enthalpies by 0.02 eV per atom on average. Its competing phases and elements may have used any of our builds. Put on one zero, their energies agreed within 0.13 meV per atom in nine of ten, but about one magnetic run in fifty ended in another state."}, "notes": ["A learned potential took the relaxation's first steps, and DFT finished it. No distortion of lower symmetry was looked for, except any that an order of spins or orbitals brings, so the crystal may be unstable against one.", "The values with spin–orbit coupling rest on a further run, with no atom moved and the spins started along c. All the others leave it out. In our tests on six compounds, our DFT code and VASP differed by 0.01 eV per atom on average in the coupling's effect on the formation energy.", "The hull is built from a list of measured and predicted phases of these elements, in the same method. Most of those were relaxed by a learned potential and then loosely by DFT, which in a few left the potential's cell as it was.", "The energies of the metals with a U, and of O₂, F₂ and Cl₂, each have a shift that is fitted to measured formation enthalpies.", "A label such as Cl1 counts that element's sites, in the structure's order.", "The formation energy is relative to hcp Tl, Cu's fitted energy, Mn's fitted energy and Cl₂'s fitted energy.", "Our list of phases has no other structure of this formula, so none was compared.", "In our tests on five chlorides and bromides, the gap in r²SCAN with a U was up to 1.5 eV too narrow.", "r²SCAN+U+rVV10 can choose the wrong magnetic order, or give one to a crystal that really has none.", "Where Cu is beyond divalent, the gap and the moments can be false: r²SCAN with a U gave both to LaCuO₃, whose films are paramagnetic metals (Wang et al., arXiv:2504.07369, 2025)."], "caution": "Some of these results are doubtful; see the notes after them.", "values": {"formation_energy_eV_per_atom": -1.044, "energy_above_hull_meV_per_atom": 81, "band_gap_eV": 0.44, "gap_is_direct": false, "least_direct_gap_eV": 0.54, "density_g_per_cm3": 3.77, "volume_Å3_per_atom": 26.23, "magnetic_order": "ferromagnetic", "kind_of_order_is_decided_in_this_method": true, "net_moment_μB_per_formula_unit": 5.0, "formation_energy_with_spin_orbit_eV_per_atom": -1.024, "band_gap_with_spin_orbit_eV": 0.43, "dimensions_of_bonding": 3, "is_polar": true, "nearest_neighbours_Å": {"Cu–Cl": 2.27, "Mn–Cl": 2.29, "Tl–Cl": 3.07}, "neighbours": {"Tl": "6 Cl (2 at 3.07, 2 at 3.10 and 2 at 3.13 Å) [TlCl₆ octahedron, angles 76 to 110°]", "Cu": "6 Cl (2 at 2.27, 2 at 2.33 and 2 at 2.80 Å) [CuCl₆ octahedron, uneven bonds, angles 82 to 96°]", "Mn": "6 Cl (2 at 2.29, 2 at 2.34 and 2 at 2.63 Å) [MnCl₆ octahedron, uneven bonds, angles 82 to 97°]", "Cl1": "1 Cu at 2.33 Å, 1 Mn at 2.34 Å (Cu–Cl–Mn 97°) and 1 Tl at 3.13 Å", "Cl2": "1 Mn at 2.29 Å, 1 Cu at 2.80 Å and 1 Tl at 3.10 Å", "Cl3": "1 Cu at 2.27 Å, 1 Mn at 2.63 Å (Cu–Cl–Mn 99°) and 1 Tl at 3.07 Å"}, "shortest_distances_of_other_pairs_Å": {"Cu–Mn": 3.5}, "lowest_mixture_of_other_formulas": [{"formula": "CuCl2", "space_group": "C2/m", "share_of_atoms": 0.333, "formation_energy_eV_per_atom": -0.754, "structure_is_from": "the Materials Project"}, {"formula": "TlMnCl3", "space_group": "Pnma", "share_of_atoms": 0.278, "formation_energy_eV_per_atom": -1.48, "structure_is_from": "the Materials Project"}, {"formula": "TlCl3", "space_group": "C2/m", "share_of_atoms": 0.222, "formation_energy_eV_per_atom": -0.855, "structure_is_from": "the Materials Project"}, {"formula": "MnCl2", "space_group": "R-3m", "share_of_atoms": 0.167, "formation_energy_eV_per_atom": -1.635, "structure_is_from": "the Materials Project"}], "energy_above_that_mixture_meV_per_atom": 81}, "structure": {"cell": {"a": 6.69, "b": 10.34, "c": 6.849, "beta": 94.88}, "sites": [["Tl", "2a", 0, 0, 0], ["Cu", "2b", 0, 0.6822, 0.5], ["Mn", "2b", 0, 0.3433, 0.5], ["Cl", "4c", 0.1163, 0.5137, 0.7048], ["Cl", "4c", 0.1592, 0.1974, 0.7101], ["Cl", "4c", 0.1761, 0.8289, 0.6911]], "relaxed_in": "r²SCAN+U+rVV10 (U = 3 eV on Cu and 1.7 eV on Mn)", "before_relaxation": {"source": "a calculated one from the Alexandria database", "space_group": "C2", "cell": {"a": 7.059, "b": 10.401, "c": 7.001, "beta": 96.44}, "sites": [["Tl", "2a", 0, 0, 0], ["Cu", "2b", 0, 0.6921, 0.5], ["Mn", "2b", 0, 0.3517, 0.5], ["Cl", "4c", 0.1075, 0.5215, 0.7019], ["Cl", "4c", 0.1471, 0.2106, 0.7092], ["Cl", "4c", 0.1776, 0.837, 0.6827]]}}, "notes_on_the_results": {"notes": ["Through its 6 Cl, Tl shares corners with 6 Cu and 6 Mn. Through its 6 Cl, Cu shares edges with 3 Mn, and corners with 6 Tl. Through its 6 Cl, Mn shares edges with 3 Cu, and corners with 6 Tl.", "Occupations of the d shells' natural orbitals, out of 1 for each spin, with U = 3 eV on Cu and 1.7 eV on Mn: Cu, majority 1.00 × 3, 0.99 × 2 and minority 1.00 × 3, 0.99, 0.46; Mn, majority 1.00 × 3, 0.99, 0.64 and minority 0.23, 0.14, 0.07, 0.05 × 2.", "The electrons with a U may settle in several states, and this is the lowest that a search found in this cell.", "The band gap is indirect, from the zone-boundary point k = (0, 1, 0) to a point near k = (0, 0.48, 0). Both edges of the gap belong to the majority spin. The least direct gap within one spin lies at the zone-boundary point k = (0, 1, 0). Here k is in the reciprocal axes of the conventional cell.", "Spin–orbit coupling changes the gap by at most a third, and on average narrows the direct gaps by under a third of the least one, so the bands are taken not to be inverted by it."]}, "run_times": {"relaxation_and_ground_state": ["The learned potential PET-OMat, first guess at the structure, which DFT may not use (9 atoms): 9 s on 4 vCPUs (AMD EPYC).", "Our DFT code, r²SCAN+U+rVV10 single point, 7 runs (9 atoms, spin-polarised): from 16 s (3×3×3 k-mesh, light settings) to 34 s (4×4×4 k-mesh, light settings) on 4 vCPUs (Intel Xeon), summing to 3.0 min.", "Our DFT code, r²SCAN+U+rVV10 single point, 13 runs (spin-polarised): from 8 s (18 atoms, 32 k-points, light settings) to 32 s (36 atoms, 16 k-points, light settings) on 16 vCPUs, summing to 3.5 min.", "Our DFT code, r²SCAN+U+rVV10 search for the lowest filling of the orbitals, 2 runs (9 atoms, 12 k-points, spin-polarised, light settings): 24 to 41 s each on 4 vCPUs (Intel Xeon).", "Our DFT code, r²SCAN+U+rVV10 relaxation, 6 runs (spin-polarised): from 17 s (9 atoms, 180 k-points, 2 steps) to 96 s (36 atoms, 48 k-points, 4 steps) on 16 vCPUs, summing to 4.2 min.", "Our DFT code, r²SCAN+U+rVV10 single point with band energies, 3 runs (9 atoms, spin-polarised): from 14 s (60 k-points, bands at 17 k-points) to 43 s (192 k-points, bands at 151 k-points) on 16 vCPUs (Intel Xeon), summing to 85 s.", "Our DFT code, r²SCAN+U+rVV10+SOC single point with band energies, 2 runs (9 atoms, 60 k-points): 22 s (with a search for the band edges over many further k-points) and 33 s (bands at 17 k-points) on 16 vCPUs.", "Together these used 3.0 vCPU-hours."]}}